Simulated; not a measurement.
{"reaction": "[TiCl(H₂O)₅]²⁺ ⇌ [TiCl(OH)(H₂O)₄]⁺ + H⁺", "what": "Loss of a proton from Ti(III) with 1 × chloride, at a net charge of +2", "ligand": {"name": "chloride", "as_a_neutral_molecule": "HCl", "SMILES_without_its_movable_protons,_and_with_its_donors_numbered": "[Cl-:1]"}, "about": "An equilibrium in water at 25 °C and infinite dilution, of the sort that decides what wet etches, cleans and polishes dissolve and keep in solution. A complex here has one central atom, and is given in its lowest form found, with whatever number of bound waters that has. Ions and ligands are crossed to fill series, so many of these species would really precipitate, polymerise or react further, or form too slowly to be seen, and none of that is considered.", "series": ["Loss of a proton from M(III) with 1 × chloride, at a net charge of +2", "Loss of a proton from Ti(III) with 1 × L, at a net charge of +2", "Loss of a proton from Ti(III) with n × chloride, at a net charge of +3 − n", "Loss of a proton from Ti(III) with 1 × chloride, at a net charge of q"], "method": {"solvent": "There are two models of the water, both inside a continuum. The fuller one gives each solute 12 explicit outer waters, beyond any that are bound to its centre. The other has no outer waters. The continuum has no hydrogen bonds, and hydrates small or highly charged ions too weakly, so without outer waters a reaction that neutralises charge is often too favourable by many powers of ten.", "structures": "The learned potential OrbMol-v2, with a cheap continuum and corrections from DFT, searched the number of bound waters, the donors, the protons' places, the shape and the conformation. The lowest forms were then relaxed in B3LYP-D4 by PySCF, in C-PCM water with SMD's radii, with def2-SVP on H to F, def2-TZVP on heavier atoms (less the main groups' f functions), and diffuse functions on N, chalcogens and halogens. They were ranked by their free energy in ωB97M-V, the main method, less 8 kJ/mol for each bound water, which is our estimate of its gain from outer waters. The lowest was given outer waters, as were any close second and any likely form with one or two more bound waters, which may last only among outer ones. The lowest of those was then taken, by that method and the potential's vibrations, or by DFT's own where those were in doubt. It's used in every method. The model with no outer waters uses the form from which that cluster was begun, which needn't be its own lowest. Except under its clusters, a species is described below as it is with no outer waters.", "outer_waters": "The learned potential searched about 250 arrangements of the outer waters on that form, and B3LYP-D4 relaxed the whole of the likeliest cluster in which the solute keeps its protons and ligands. Its vibrations are from one-sided differences of DFT's forces, less the potential's estimate of their anharmonic error. A solute X has the chemical potential of X(H₂O)₁₂, less that of (H₂O)₁₂ at a twelfth of the liquid's concentration. One minimum so stands for the liquid's many arrangements. Bound waters may come off as it relaxes, which leaves more than 12 outer ones, and those further ones are subtracted at water's own chemical potential. The solute's conformation isn't searched again among the waters, so it may keep an inner hydrogen bond that they would really open. A free ligand, or an ion with only water's ligands, usually has the mean of two or three independent searches. Any CCSD(T) value with outer waters is ωB97M-V's, plus what CCSD(T) changes in the reaction without them, in which each proton is for this counted as H₃O⁺ less H₂O. There is none if a species has another form among the waters.", "free_energies": "All methods share the terms for nuclear motion: a rigid rotor with B3LYP-D4's unscaled harmonic vibrations, from differences of its forces, with Grimme's free-rotor entropy for modes under about 100 cm⁻¹. Small imaginary wavenumbers, which waters' nearly free turns often give, count as real. The terms include the spin's multiplicity and the symmetry number, which for a complex and its clusters is that of its donors on the nearest ideal polyhedron, halved if it's chiral and its ligand isn't. A linear complex has the whole molecule's, if that is larger. Other forms, conformers and orbital degeneracy aren't counted. Solutes are at 1 mol/L, and water is the pure liquid.", "stand_ins": "So it searched again, with a closed-shell element standing in for the centre, for the outer waters of [TiCl(H₂O)₅]²⁺, and for the outer waters of [TiCl(OH)(H₂O)₄]⁺. DFT relaxed both results with the real element, and the second was taken if it was clearly lower or a new form.", "energies": "Final energies are single points by PySCF, in the def2-TZVPD basis with density fitting, in SMD's continuum of water at 25 °C, with SMD18's radii for Br and I and at least 2 Å for each metal. Elements past Kr have def2's scalar-relativistic core potentials, and there is no other relativity, no spin–orbit coupling and no counterpoise correction. The second continuum is C-PCM, with 1.2 times the van der Waals radii (1.32 Å for H, and at least 2.4 Å for metals) and no surface tensions. The values in a vacuum are on the same structures. There most ions with two or more negative charges don't bind their last electrons, which only the basis holds in. Open shells are unrestricted. Several fillings of the centre's open shell were tried where its levels lie close.", "water": "With outer waters, a water molecule's chemical potential is the step from (H₂O)₁₂ to (H₂O)₁₃, by the means of about 16 searches of each. Without them, it's that of one molecule in the continuum, at 55.34 mol/L.", "protons": "With outer waters, the proton's chemical potential is calculated, as the step from (H₂O)₁₂ to H⁺(H₂O)₁₂. Without them it isn't calculated: its hydration free energy is −1112.5 kJ/mol, which Tissandier and colleagues derived from measurements (as given by Kelly, Cramer and Truhlar, J. Phys. Chem. B 111, 408).", "properties": "Charges, spins and Wiberg's bond orders are of ωB97M-V's orbitals in SMD, in intrinsic atomic orbitals that are built on the free atoms' Hartree–Fock orbitals. The frontier levels are that calculation's too, where the lowest empty one is often a diffuse state, and the dipole is about the centre of mass.", "tests": "Of 464 species that were searched again with twice the starts, 13 came out over 14 kJ/mol lower with outer waters, which is 2.5 powers of ten in a constant, and 13 as much higher. The largest fall was 25 kJ/mol. Of 925 searches of outer waters on ions that had several, 1 ended over 25 kJ/mol above their middle one, or the lower of two. Such a stray is left out, but wouldn't be noticed in a complex with a ligand, which nearly always has only one. In 189 reactions with no outer waters, ωB97M-V/def2-QZVPPD was 2.9 kJ/mol from the main method on average (4.2% of their free energies' mean size). In 189 reactions with no outer waters, ωB97M-V by Psi4 was 0.9 kJ/mol from the main method on average (1.3% of their free energies' mean size).", "runs": "The runs below include those on rival forms, whose warnings needn't apply to the forms that are used."}, "results": [{"model": "with 12 outer waters", "equation": "[TiCl(H₂O)₅]²⁺ ⇌ [TiCl(OH)(H₂O)₄]⁺ + H⁺", "known_error": "Against 183 pKa values of complexes and oxoacids that were measured, or follow from measured constants, ωB97M-V's values with 12 outer waters were 1.6 powers of ten off on average (26% of their mean size), with a mean error of −0.3. The other methods' average misses were: PBE0-D3(BJ) 2.2, r²SCAN-D4 2.6, CCSD(T) 2.1 (on 81). Between like-charged cases that differ only in the ion or the ligand, the 1548 changes were off by 55% of their measured mean size, and 90% of the 1221 of a power of ten or more had the right sign. Within one oxidation state, the 563 changes were off by 80% of their measured mean size, and 85% of the 362 of a power of ten or more had the right sign. The check of ωB97M-V, whose marks were 2 powers of ten, 50% and 85%, was missed. For the 27 with this case's charges, the mean error was −0.4, with a standard deviation of 1.6. For the 4 with this ligand, the mean error was +0.8. Too few have this ion to give an error for those.", "scatter": "Independent searches of one solute's outer waters scatter by about 6 kJ/mol, which here is a standard deviation of about 1.4 in the value.", "pKa": {"ωB97M-V": 0.2, "PBE0-D3(BJ)": -0.6, "r²SCAN-D4": -1.8}, "agreement": "The 3 methods differ in sign, and span 2.0. They share the structures and the model of the water, whose errors aren't in that spread."}, {"model": "with no outer waters", "equation": "[TiCl(H₂O)₅]²⁺ ⇌ [TiCl(OH)(H₂O)₄]⁺ + H⁺", "known_error": "Against 184 pKa values of complexes and oxoacids that were measured, or follow from measured constants, ωB97M-V's values with no outer waters were 3.7 powers of ten off on average (61% of their mean size), with a mean error of −1.6. The other methods' average misses were: PBE0-D3(BJ) 3.7, r²SCAN-D4 3.6, LC-ωPBE-D3(BJ) 3.8, CCSD(T) 4.3 (on 98). Between like-charged cases that differ only in the ion or the ligand, the 1583 changes were off by 91% of their measured mean size, and 87% of the 1256 of a power of ten or more had the right sign. Within one oxidation state, the 564 changes were off by 118% of their measured mean size, and 85% of the 363 of a power of ten or more had the right sign. The check of ωB97M-V, whose marks were 2 powers of ten, 50% and 85%, was missed. For the 27 with this case's charges, the mean error was −3.1, with a standard deviation of 2.6. For the 4 with this ligand, the mean error was −2.4. Too few have this ion to give an error for those.", "pKa": {"ωB97M-V": -4.1, "PBE0-D3(BJ)": -1.4, "r²SCAN-D4": -3.1, "LC-ωPBE-D3(BJ)": -1.3}, "agreement": "The 4 methods agree in sign, and span 2.8, or 68% of ωB97M-V's value. They share the structures and the model of the water, whose errors aren't in that spread.", "in_another_continuum": {"ωB97M-V in C-PCM": -10.0}}], "free_energy's_parts_kJ_per_mol": {"ωB97M-V energy in a vacuum": 522.6, "ωB97M-V SMD solvation": 617.9, "the protons' cited hydration": -1112.5, "B3LYP-D4 nuclear motion, with spin and symmetry": -51.6, "total with no outer waters": -23.6, "ωB97M-V change to the model with outer waters": 24.5, "total with 12 outer waters": 0.9}, "species": [{"species": "[TiCl(H₂O)₅]²⁺", "spin": "doublet", "spins_tried": ["doublet"], "ωB97M-V_⟨S²⟩": 0.752, "coordination_number": 6, "shape": "octahedral", "opposite_each_other": ["Cl and H₂O", "H₂O and H₂O", "H₂O and H₂O"], "bonds_to_the_centre": [{"donor": "Cl", "B3LYP-D4_lengths_Å": [2.303], "ωB97M-V_bond_orders": [0.85]}, {"donor": "H₂O", "B3LYP-D4_lengths_Å": [2.068, 2.069, 2.085, 2.086, 2.157], "ωB97M-V_bond_orders": [0.4, 0.4, 0.38, 0.38, 0.31]}], "ωB97M-V_charges_e": {"Ti": 1.38, "Cl": -0.47, "H₂O, on average": 0.22}, "ωB97M-V_spin_on_the_centre": 1.01, "most_positive_proton": {"on": "O", "ωB97M-V_charge_e": 0.45, "B3LYP-D4_bond_length_Å": 0.972}, "ωB97M-V_levels_eV": {"highest filled": -9.695, "lowest empty": -0.102}, "ωB97M-V_dipole_D": 16.95, "ωB97M-V_SMD_solvation_energy_kJ_per_mol": -1033.0, "B3LYP-D4_zero_point_energy_kJ_per_mol": 322.2, "symmetry_number": 4, "searched": {"relaxations by the learned potential": 132, "constitutions ranked by DFT": 4, "forms that DFT began to relax": 6}, "B3LYP-D4_harmonic_wavenumbers_cm⁻¹": "49 68 80 96 100 120 130 138 150 165 167 174 176 190 204 219 220 246 304 345 367 389 413 421 428 553 575 594 599 620 1569 1570 1574 1576 1580 3729 3730 3731 3732 3737 3808 3808 3810 3812 3812", "B3LYP-D4_atoms_Å": "Ti 0.000 0.000 0.000; Cl 0.736 -1.488 -1.597; O -0.825 1.320 -1.387; O 0.730 -1.125 1.598; O 1.715 1.156 0.057; O -1.865 -0.850 0.274; O -0.685 1.380 1.509; H -0.421 2.178 -1.598; H -1.785 1.414 -1.508; H 1.499 -0.840 2.119; H 0.144 -1.623 2.193; H 2.366 1.130 0.778; H 1.807 2.012 -0.395; H -2.680 -0.534 -0.152; H -2.120 -1.382 1.047; H -1.643 1.504 1.619; H -0.286 2.266 1.538", "its_clusters_with_outer_waters": [{"hydrogen_bonds_given_to_the_outer_waters": 10, "hydrogen_bonds_taken_from_them": 0, "ωB97M-V_charge_on_them_e": 0.75, "B3LYP-D4_bonds_to_the_centre_Å": {"Cl": [2.337], "H₂O": [2.079, 2.093, 2.094, 2.098, 2.11]}, "ωB97M-V_chemical_potential_less_that_with_no_outer_waters_kJ_per_mol": -42.1}], "the_first_cluster's_B3LYP-D4_atoms_Å": "Ti 0.000 0.000 0.000; Cl 0.561 -1.546 -1.660; O -0.676 1.484 -1.340; O 0.582 -1.161 1.623; O 1.883 0.913 0.050; O -1.960 -0.708 0.246; O -0.592 1.423 1.418; H -0.156 2.321 -1.279; H -1.631 1.695 -1.204; H 1.273 -0.726 2.190; H -0.166 -1.512 2.176; H 2.301 0.862 0.952; H 1.874 1.856 -0.248; H -2.650 -0.029 0.061; H -2.125 -1.130 1.130; H -0.828 1.210 2.364; H -0.213 2.336 1.443; O 1.196 3.398 -0.758; H 1.664 4.081 -1.261; H 1.022 3.767 0.139; O -2.314 -4.647 2.375; H -1.856 -5.201 3.026; H -3.254 -4.861 2.492; O -2.436 -0.933 5.084; H -2.042 -1.364 5.860; H -3.376 -0.826 5.303; O 1.322 2.426 3.997; H 1.680 2.751 4.856; H 0.446 2.016 4.185; O -1.196 1.306 3.995; H -1.887 2.010 3.952; H -1.615 0.533 4.433; O -1.768 -1.969 2.604; H -1.975 -2.934 2.569; H -2.059 -1.649 3.487; O 2.517 0.415 2.598; H 2.174 1.141 3.176; H 3.382 0.126 2.972; O -3.054 3.297 3.637; H -3.194 3.366 2.679; H -2.728 4.173 3.897; O 0.529 3.871 1.847; H 0.908 3.494 2.684; H -0.117 4.539 2.123; O 4.941 -0.477 3.555; H 5.607 0.225 3.639; H 4.893 -0.871 4.440; O -3.319 1.517 -0.620; H -3.590 2.174 0.042; H -4.046 1.488 -1.262; O 2.443 3.351 6.339; H 1.962 4.085 6.753; H 2.502 2.678 7.035"}, {"species": "[TiCl(OH)(H₂O)₄]⁺", "spin": "doublet", "spins_tried": ["doublet"], "ωB97M-V_⟨S²⟩": 0.752, "coordination_number": 6, "shape": "octahedral", "opposite_each_other": ["Cl and H₂O", "H₂O and H₂O", "H₂O and OH"], "bonds_to_the_centre": [{"donor": "Cl", "B3LYP-D4_lengths_Å": [2.406], "ωB97M-V_bond_orders": [0.6]}, {"donor": "OH", "B3LYP-D4_lengths_Å": [1.833], "ωB97M-V_bond_orders": [1.0]}, {"donor": "H₂O", "B3LYP-D4_lengths_Å": [2.133, 2.138, 2.152, 2.243], "ωB97M-V_bond_orders": [0.34, 0.33, 0.3, 0.25]}], "ωB97M-V_charges_e": {"Ti": 1.31, "Cl": -0.62, "OH": -0.39, "H₂O, on average": 0.17}, "ωB97M-V_spin_on_the_centre": 0.99, "most_positive_proton": {"on": "O", "ωB97M-V_charge_e": 0.439, "B3LYP-D4_bond_length_Å": 0.972}, "ωB97M-V_levels_eV": {"highest filled": -8.538, "lowest empty": 0.395}, "ωB97M-V_dipole_D": 16.57, "ωB97M-V_SMD_solvation_energy_kJ_per_mol": -415.0, "B3LYP-D4_zero_point_energy_kJ_per_mol": 290.2, "symmetry_number": 1, "searched": {"relaxations by the learned potential": 132, "constitutions ranked by DFT": 4, "forms that DFT began to relax": 6}, "other_forms": [{"form": "[TiCl(OH)(H₂O)₃]⁺", "spin": "doublet", "shape": "trigonal bipyramidal", "donors": {"Cl": 1, "OH": 1, "H₂O": 3}, "free_energy_above_it_with_no_outer_waters_kJ_per_mol": {"ωB97M-V": 21.3, "PBE0-D3(BJ)": 16.3, "r²SCAN-D4": 19.3, "LC-ωPBE-D3(BJ)": 17.3}}], "B3LYP-D4_harmonic_wavenumbers_cm⁻¹": "54 82 104 114 124 126 134 141 156 163 173 181 188 205 230 274 282 294 309 342 363 368 381 387 555 562 598 606 662 1574 1577 1578 1585 3740 3740 3742 3746 3814 3814 3815 3816 3823", "B3LYP-D4_atoms_Å": "Ti 0.000 0.000 0.000; Cl -0.626 2.068 1.059; O -1.200 -0.105 -1.382; O -1.199 -1.073 1.400; O 0.967 -1.856 -0.499; O 1.605 -0.073 1.565; O 1.505 0.986 -1.154; H -1.074 -0.387 -2.300; H -0.939 -1.965 1.685; H -1.571 -0.630 2.181; H 0.759 -2.657 0.011; H 1.926 -1.875 -0.653; H 1.840 -0.945 1.924; H 1.500 0.513 2.333; H 1.676 1.935 -1.032; H 2.372 0.564 -1.273", "its_clusters_with_outer_waters": [{"hydrogen_bonds_given_to_the_outer_waters": 8, "hydrogen_bonds_taken_from_them": 3, "ωB97M-V_charge_on_them_e": 0.48, "B3LYP-D4_bonds_to_the_centre_Å": {"Cl": [2.492], "OH": [1.856], "H₂O": [2.12, 2.127, 2.138, 2.196]}, "ωB97M-V_chemical_potential_less_that_with_no_outer_waters_kJ_per_mol": -24.7}], "the_first_cluster's_B3LYP-D4_atoms_Å": "Ti 0.000 0.000 0.000; Cl 0.448 2.092 1.278; O -0.936 0.888 -1.334; O -1.632 -0.436 1.280; O -0.355 -1.875 -0.964; O 1.102 -1.238 1.442; O 1.900 0.034 -0.955; H -1.272 0.484 -2.147; H -1.926 -1.384 1.265; H -1.607 -0.124 2.215; H -0.979 -2.463 -0.475; H 0.476 -2.375 -1.166; H 2.020 -1.551 1.229; H 1.104 -1.036 2.416; H 2.690 0.347 -0.420; H 2.137 -0.865 -1.290; O 2.874 -4.261 3.035; H 3.189 -5.175 2.966; H 1.945 -4.284 2.708; O 3.368 -3.949 -3.552; H 3.531 -4.895 -3.410; H 4.240 -3.584 -3.773; O 3.423 -2.515 0.972; H 4.327 -2.135 0.934; H 3.404 -3.176 1.703; O -2.085 -3.035 0.803; H -1.439 -3.578 1.299; H -2.912 -3.567 0.704; O 2.166 -2.650 -1.438; H 2.690 -2.784 -0.614; H 2.620 -3.136 -2.165; O -4.429 -4.420 0.472; H -4.390 -5.061 -0.257; H -4.690 -4.946 1.244; O 2.970 1.269 3.044; H 2.554 0.512 3.504; H 2.207 1.687 2.593; O 3.999 0.842 0.477; H 3.713 0.921 1.417; H 4.691 0.147 0.483; O -1.146 0.753 3.695; H -0.741 1.496 3.203; H -1.794 1.152 4.297; O 1.162 -0.686 4.066; H 1.121 -1.452 4.657; H 0.304 -0.212 4.162; O 5.874 -1.254 0.634; H 6.519 -1.170 1.355; H 6.393 -1.511 -0.144; O 0.373 -3.958 1.797; H 0.566 -3.010 1.617; H 0.602 -4.410 0.969"}], "run_times": ["a search by a learned potential (OrbMol-v2, with a cheap continuum), with single points and forces by B3LYP-D4 in C-PCM water in PySCF, 2 runs (19 to 20 atoms): 219 to 237 s each on 8 vCPUs (AMD EPYC, Intel Xeon).", "relaxation of the likeliest forms by B3LYP-D4 in C-PCM water, in PySCF, 2 runs (19 to 20 atoms): 918 to 929 s each on 8 vCPUs (AMD EPYC).", "a search by a learned potential (OrbMol-v2, with a cheap continuum), with single points by B3LYP-D4 in C-PCM water in PySCF (3 atoms): 18 s on 8 vCPUs (AMD EPYC).", "relaxation of the likeliest forms by B3LYP-D4 in C-PCM water, in PySCF (3 atoms): 17 s on 4 vCPUs (AMD EPYC).", "vibrations by B3LYP-D4 in C-PCM water, in PySCF (3 atoms): 5 s on 4 vCPUs (AMD EPYC).", "def2-TZVPD single points in PySCF, in four functionals in SMD water, and in ωB97M-V also in C-PCM and a vacuum, 8 runs (3 to 20 atoms): 11 to 720 s each on 4 vCPUs (AMD EPYC).", "vibrations by B3LYP-D4 in C-PCM water, in PySCF, 3 runs (13 to 17 atoms): 177 to 348 s each on 16 vCPUs (AMD EPYC, Intel Xeon).", "a search of outer waters by a learned potential (OrbMol-v2, with a cheap continuum), 2 runs (52 to 53 atoms): 1,065 to 1,087 s each on 32 vCPUs (AMD EPYC).", "relaxation with outer waters by B3LYP-D4 in C-PCM water, in PySCF, 4 runs (52 to 53 atoms): 1,268 to 2,360 s each on 16 vCPUs (AMD EPYC, Intel Xeon).", "a search of outer waters by a learned potential (OrbMol-v2, with a cheap continuum), with a closed-shell stand-in for the centre, 2 runs (52 to 53 atoms): 1,049 to 1,212 s each on 32 vCPUs (AMD EPYC).", "vibrations with outer waters by B3LYP-D4 in C-PCM water, in PySCF, 6 runs (52 to 53 atoms): 1,627 to 1,880 s each on 32 vCPUs (AMD EPYC, Intel Xeon).", "def2-TZVPD single points in PySCF, in three functionals in SMD water, 2 runs (52 to 53 atoms): 1,306 to 1,501 s each on 16 vCPUs (AMD EPYC, Intel Xeon)."]}